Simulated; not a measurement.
{"formula": "Ca3Cu6Ga2", "space_group": "Im-3m", "property": "electric field gradients and quadrupole couplings", "method": {"name": "r²SCAN", "program": "dft", "known_error": "In our tests on 74 crystals, 83 quadrupole couplings of various elements lay typically 10% from the measured ones, and within 25% four times in five, though small ones can be far off."}, "notes": ["The gradients are for atoms at rest. Vzz is the tensor's principal value of largest size. A coupling is the size of eQVzz/h, for the isotope's tabulated quadrupole moment Q (Stone, IAEA, INDC(NDS)-0833, 2021)."], "caution": "Some of these results are doubtful; see the notes after them.", "structure": {"cell": {"a": 9.163}, "sites": [["Ca", "12e", 0.2894, 0, 0], ["Cu", "24h", 0, 0.3289, 0.3289], ["Ga", "8c", 0.25, 0.25, 0.25]], "relaxed_in": "r²SCAN", "starting_structure": "a calculated one from the Alexandria database"}, "values": {"sites": {"Ca": {"Vzz_1e21_V_per_m2": 2.34, "asymmetry": 0.0, "isotope": "43Ca", "quadrupole_coupling_size_MHz": 2.31, "highest_NQR_line_MHz": 0.495}, "Cu": {"Vzz_1e21_V_per_m2": 5.44, "asymmetry": 0.03, "Vzz_axis": "along ⟨110⟩", "isotope": "63Cu", "quadrupole_coupling_size_MHz": 28.9, "highest_NQR_line_MHz": 14.5}, "Ga": {"Vzz_1e21_V_per_m2": 6.56, "asymmetry": 0.0, "isotope": "69Ga", "quadrupole_coupling_size_MHz": 27.1, "highest_NQR_line_MHz": 13.6}}}, "ground_state": {"method": "r²SCAN", "program": "dft", "energy_above_hull_meV_per_atom": 54, "magnetic_order": "none"}, "notes_on_the_results": {"notes": ["Among the atoms of Cu, Vzz lies along 6 different directions.", "By Löwdin's projections, Cu's d orbitals hold 9.75 electrons, and dxy + dx²−y² − (dxz + dyz)/2 − dz² is −0.01, with z along the axis of Vzz. These counts move charge from anions to cations, so they compare only between sites with like neighbours, and to about 0.03 electron. A positive imbalance makes Vzz more positive, but uneven p orbitals, which aren't counted, often outweigh it.", "At Ca and Ga, a coarser mesh of k-points may change the gradient by up to a quarter, or by 0.04 × 10²¹ V/m² where it is small."]}, "run_times": {"this_property": ["r²SCAN single point with electric field gradients, 2 runs (22 atoms): 16 s (7×7×7 k-mesh) and 21 s (8×8×8 k-mesh) on 16 vCPUs (Intel Xeon).", "r²SCAN single point (22 atoms, 256 k-points): 64 s on 4 vCPUs (Intel Xeon).", "Together these used 14 vCPU-minutes."]}}